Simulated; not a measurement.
{"series": "K on W's site in different crystals", "what_changes": "the host, in order of its band gap", "about": "These values are gathered from the members' own records, and the series may have further members that aren't given here. A pair of members is compared in the methods that have both. The methods disagree on it if two put it in opposite orders, each by more than any stated margin, and it's otherwise too close to tell if one is within that margin. Signs are counted likewise. A percentage is null where the mean size is within the margin. Agreement between methods doesn't show that they're right.", "quantities": [{"quantity": "the acceptor level, at which it turns negative, in eV above the valence-band top", "methods_and_checks": ["Each member is one guest atom in a supercell at one k-point, corrected for the cell's size, and usually by a larger cell in r²SCAN, which in narrow gaps has four. With VASP its structures were searched for in PBEsol and relaxed in r²SCAN, with rVV10 where that is named. The hybrids HSE06 and DD-RSH-CAM, in our DFT code, start mainly from those and from each other's, and r²SCAN's levels are set against HSE06's band edges, so the three aren't independent. Spin–orbit coupling is left out. Where an element has several sites, members may be on different ones. A value that isn't settled is left out, and the members' own records have further doubts. On 104 measured levels r²SCAN was 14% of the gap off on average, which passed our mark. It missed on 3d metals on a site and in Ge. On 105 measured levels HSE06 was 13% of the gap off on average, which passed our mark. It missed on 3d metals on a site, on interstitials and in Ge. On 98 measured levels DD-RSH-CAM was 16% of the gap off on average, which passed our mark. It missed on 3d metals on a site, on interstitials, in Ge, on single acceptors, on interstitial hydrogen and on 3d metals. The tests of the method as it's run here weren't blind: the calculation, and our rules for which values count, were refined after results on those cases had been seen, though nothing was fitted to them. In earlier blind tests against measurement, all three passed our mark on hydrogen and missed it on single donors, and r²SCAN passed it on 3d metals and missed it on single acceptors. A level in the gap is never negative, so the tally of signs says nothing here."], "members": [{"member": "WSe2 (P6_3/mmc)", "note": "It was also given starting structures that our other runs suggested, which other members may have lacked.", "r²SCAN+rVV10": 0.5, "HSE06": 0.44, "DD-RSH-CAM": 0.48}, {"member": "WS2 (P6_3/mmc)", "r²SCAN+rVV10": 0.34, "HSE06": 0.21, "DD-RSH-CAM": 0.28}], "agreement": {"margin": 0.05, "all methods": {"on_each_member's_sign": {"agree": 2, "disagree": 0}, "on_each_pair's_order": {"agree": 1, "disagree": 0}}, "HSE06 against r²SCAN+rVV10": {"on_each_member's_sign": {"agree": 2, "disagree": 0}, "on_each_pair's_order": {"agree": 1, "disagree": 0}, "mean_difference": -0.095, "mean_absolute_difference_as_percent_of_the_mean_size": 22.6, "mean_absolute_difference_in_changes_between_members_as_percent_of_their_mean_size": 43.8}, "DD-RSH-CAM against r²SCAN+rVV10": {"on_each_member's_sign": {"agree": 2, "disagree": 0}, "on_each_pair's_order": {"agree": 1, "disagree": 0}, "mean_difference": -0.04, "mean_absolute_difference_as_percent_of_the_mean_size": 9.5, "mean_absolute_difference_in_changes_between_members_as_percent_of_their_mean_size": 25.0}}}, {"quantity": "formation energy from the elements at 0 K, with the Fermi level in mid-gap, in eV", "methods_and_checks": ["The guest comes from its element at 0 K, and any atom that it replaces returns to its own, so no compound limits their chemical potentials. The Fermi level is in the middle of HSE06's gap, and each method has its own lowest charge there. The elements have r²SCAN's structures and magnetic orders in each method, but for weak moments and moves worth under 0.05 eV, and any change that r²SCAN found in a larger supercell is added in each. Unless it's noted otherwise, the r²SCAN and rev-vdW-DF2 values are VASP's, shifted by our DFT code's difference from it on single points in r²SCAN. The HSE06 value comes from the same code and supercells as its levels, with no dispersion forces. The rev-vdW-DF2 value comes from single points in VASP on r²SCAN's structures and spins, at each charge within 0.5 eV of the lowest in r²SCAN. HSE06's and rev-vdW-DF2's formation energies haven't been checked against measurements."], "members": [{"member": "WSe2 (P6_3/mmc)", "note": "The charge in mid-gap is −1 in r²SCAN+rVV10, −2 in HSE06, −1 in rev-vdW-DF2. HSE06's value rests on elemental W, and a hybrid is poorly suited to a metal with partly filled d bands. It was also given starting structures that our other runs suggested, which other members may have lacked.", "r²SCAN+rVV10": 5.17, "HSE06": 5.84, "rev-vdW-DF2": 5.02}, {"member": "WS2 (P6_3/mmc)", "note": "HSE06's value rests on elemental W, and a hybrid is poorly suited to a metal with partly filled d bands.", "r²SCAN+rVV10": 6.48, "HSE06": 7.03, "rev-vdW-DF2": 6.27}], "agreement": {"margin": 0.1, "all methods": {"on_each_member's_sign": {"agree": 2, "disagree": 0}, "on_each_pair's_order": {"agree": 1, "disagree": 0}}, "HSE06 against r²SCAN+rVV10": {"on_each_member's_sign": {"agree": 2, "disagree": 0}, "on_each_pair's_order": {"agree": 1, "disagree": 0}, "mean_difference": 0.61, "mean_absolute_difference_as_percent_of_the_mean_size": 10.5, "mean_absolute_difference_in_changes_between_members_as_percent_of_their_mean_size": 9.2}, "rev-vdW-DF2 against r²SCAN+rVV10": {"on_each_member's_sign": {"agree": 2, "disagree": 0}, "on_each_pair's_order": {"agree": 1, "disagree": 0}, "mean_difference": -0.18, "mean_absolute_difference_as_percent_of_the_mean_size": 3.1, "mean_absolute_difference_in_changes_between_members_as_percent_of_their_mean_size": 4.6}}}]}